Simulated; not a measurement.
{"formula": "Sr3Ga4Si2", "space_group": "C2/m", "property": "plasma frequency and Fermi velocity", "method": {"name": "r²SCAN", "program": "The DFT code and BoltzTraP2 26.3.1", "known_error": "In our tests on 28 metals, its plasma frequencies missed the measured ones by 13% in the median and were mostly too high, most of all in the magnets Fe and FeSn, at 1.7 and 2.6 times the measured."}, "notes": ["BoltzTraP2 interpolated the bands from 282 irreducible k-points. The sums over the Fermi surface are at 300 K, without spin–orbit coupling. The plasma frequency is Drude's, unscreened. All electrons are taken to have one mean free path λ, which isn't calculated. Correlations that make electrons heavier are left out."], "values": {"plasma_frequency_eV": 3.02, "rms_fermi_velocity_1e5_m_per_s": 5.45, "resistivity_times_mean_free_path_1e-16_ohm_m2": 30.7, "lowest_plasma_frequency_eV": 2.63, "highest_plasma_frequency_eV": 3.43, "resistivity_times_mean_free_path_along_best_axis_1e-16_ohm_m2": 23.5, "resistivity_times_mean_free_path_along_worst_axis_1e-16_ohm_m2": 41.0}, "structure": {"cell": {"a": 11.991, "b": 4.231, "c": 8.715, "beta": 94.62}, "sites": [["Sr", "2a", 0, 0, 0], ["Sr", "4i", 0.3318, 0, 0.3342], ["Ga", "4i", 0.0513, 0, 0.3842], ["Ga", "4i", 0.2718, 0, 0.9409], ["Si", "4i", 0.3859, 0, 0.7217]], "relaxed_in": "r²SCAN", "starting_structure": "a calculated one from the Alexandria database"}, "ground_state": {"method": "r²SCAN", "program": "dft", "energy_above_hull_meV_per_atom": 0, "magnetic_order": "none"}, "notes_on_the_results": {"notes": ["The plasma frequency is 3.43 eV along b, 2.94 at 22° from [10−1] and 2.63 at 4° from [101], with a root mean square of 3.02. On their own k-mesh, these sums have 0.29 states per eV and atom at the Fermi level.", "The resistivity times λ is 23.5 × 10⁻¹⁶ Ω m² along b, 32.4 at 25° from [10−1] and 41.0 at 7° from [101], with a harmonic mean of 30.7."]}, "run_times": {"this_property": ["r²SCAN single point with band energies, 3 runs (9 atoms, 243 k-points): from 8 s (bands at 112 k-points) to 14 s (bands at 320 k-points) on 16 vCPUs (AMD EPYC), summing to 35 s.", "BoltzTraP2, band interpolation and Boltzmann transport, 2 runs (9 atoms, 5 bands): 4 s (112 irreducible k-points) and 5 s (282 irreducible k-points) on 4 vCPUs (AMD EPYC).", "Together these used 9.9 vCPU-minutes."]}}